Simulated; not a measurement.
{"series": "Ions by the loss of X from Ru(CO)2X2, in the gas", "what_changes": "the ligand X", "about": "These values are gathered from the members' own records, and the series may have further members that aren't given here. A pair of members is compared in the methods that have both. The methods disagree on it if two put it in opposite orders, each by more than any stated margin, and it's otherwise too close to tell if one is within that margin. Signs are counted likewise. A percentage is null where the mean size is within the margin. Agreement between methods doesn't show that they're right.", "quantities": [{"quantity": "the threshold at 0 K of dissociative attachment, with the electron on what is lost, in eV", "methods_and_checks": ["A threshold is the least energy that an electron has to bring for the parts at rest, with no barrier or resonance calculated, and a negative one means that the step gives out energy. Single points in PySCF, in a triple-zeta basis with diffuse functions (quadruple zeta for CCSD(T)), on ωB97X-D3(BJ) structures, with a shared spin–orbit shift and, unless the value is vertical, zero-point energy. A member may never have been made. Each ion has the lowest form that any start reached. Other isomers weren't searched for, and may lie lower. Thresholds of attachment aren't checked against measurements."], "members": [{"member": "e⁻ + Ru(allyl)2(CO)2 → Ru(allyl)(CO)2 + allyl⁻ (X = allyl, allyl)", "ωB97M-V": 1.91, "PBE0-D3(BJ)": 1.88, "r²SCAN-D4": 1.88, "B2GP-PLYP-D3(BJ)": 2.23}, {"member": "e⁻ + RuH2(CO)2 → RuH(CO)2 + H⁻ (X = H)", "ωB97M-V": 2.14, "PBE0-D3(BJ)": 2.23, "r²SCAN-D4": 2.26, "B2GP-PLYP-D3(BJ)": 2.42, "CCSD(T)": 2.3}, {"member": "e⁻ + RuF2(CO)2 → RuF(CO)2 + F⁻ (X = F)", "note": "The triplet of RuF2(CO)2 lies too close to its singlet to be sure of its spin.", "ωB97M-V": -0.02, "PBE0-D3(BJ)": -0.02, "r²SCAN-D4": 0.18, "B2GP-PLYP-D3(BJ)": -0.18, "CCSD(T)": -0.04}, {"member": "e⁻ + RuCl2(CO)2 → RuCl(CO)2 + Cl⁻ (X = Cl)", "ωB97M-V": -0.77, "PBE0-D3(BJ)": -0.69, "r²SCAN-D4": -0.59, "B2GP-PLYP-D3(BJ)": -0.7, "CCSD(T)": -0.7}, {"member": "e⁻ + RuBr2(CO)2 → RuBr(CO)2 + Br⁻ (X = Br)", "ωB97M-V": -0.91, "PBE0-D3(BJ)": -0.8, "r²SCAN-D4": -0.72, "B2GP-PLYP-D3(BJ)": -0.73, "CCSD(T)": -0.81}, {"member": "e⁻ + RuI2(CO)2 → RuI(CO)2 + I⁻ (X = I)", "ωB97M-V": -1.02, "PBE0-D3(BJ)": -0.84, "r²SCAN-D4": -0.78, "B2GP-PLYP-D3(BJ)": -0.65, "CCSD(T)": -0.85}, {"member": "e⁻ + Ru(acac)2(CO)2 → Ru(acac)(CO)2 + acac⁻ (X = acac, acetylacetonato)", "ωB97M-V": 0.48, "PBE0-D3(BJ)": 0.36, "r²SCAN-D4": 0.57, "B2GP-PLYP-D3(BJ)": 0.43}, {"member": "e⁻ + Ru(Me-amd)2(CO)2 → Ru(Me-amd)(CO)2 + Me-amd⁻ (X = Me-amd, N,N'-dimethylacetamidinato)", "ωB97M-V": 1.39, "PBE0-D3(BJ)": 1.39, "r²SCAN-D4": 1.44, "B2GP-PLYP-D3(BJ)": 1.54}], "agreement": {"margin": 0.05, "all methods": {"on_each_member's_sign": {"agree": 7, "disagree": 1}, "on_each_pair's_order": {"agree": 25, "disagree": 1, "too_close_to_tell": 2}}, "PBE0-D3(BJ) against ωB97M-V": {"on_each_member's_sign": {"agree": 7, "disagree": 0, "too_close_to_tell": 1}, "on_each_pair's_order": {"agree": 27, "disagree": 0, "too_close_to_tell": 1}, "mean_difference": 0.0387, "mean_absolute_difference_as_percent_of_the_mean_size": 7.1, "mean_absolute_difference_in_changes_between_members_as_percent_of_their_mean_size": 7.3}, "r²SCAN-D4 against ωB97M-V": {"on_each_member's_sign": {"agree": 7, "disagree": 0, "too_close_to_tell": 1}, "on_each_pair's_order": {"agree": 28, "disagree": 0}, "mean_difference": 0.13, "mean_absolute_difference_as_percent_of_the_mean_size": 12.7, "mean_absolute_difference_in_changes_between_members_as_percent_of_their_mean_size": 6.9}, "B2GP-PLYP-D3(BJ) against ωB97M-V": {"on_each_member's_sign": {"agree": 7, "disagree": 0, "too_close_to_tell": 1}, "on_each_pair's_order": {"agree": 25, "disagree": 1, "too_close_to_tell": 2}, "mean_difference": 0.145, "mean_absolute_difference_as_percent_of_the_mean_size": 18.3, "mean_absolute_difference_in_changes_between_members_as_percent_of_their_mean_size": 14.4}, "CCSD(T) against ωB97M-V": {"on_each_member's_sign": {"agree": 4, "disagree": 0, "too_close_to_tell": 1}, "on_each_pair's_order": {"agree": 9, "disagree": 0, "too_close_to_tell": 1}, "mean_difference": 0.096, "mean_absolute_difference_as_percent_of_the_mean_size": 10.7, "mean_absolute_difference_in_changes_between_members_as_percent_of_their_mean_size": 6.5}}}, {"quantity": "the threshold at 0 K of dissociative ionisation, in eV", "methods_and_checks": ["A threshold is the least energy that an electron has to bring for the parts at rest, with no barrier or resonance calculated, and a negative one means that the step gives out energy. Single points in PySCF, in a triple-zeta basis with diffuse functions (quadruple zeta for CCSD(T)), on ωB97X-D3(BJ) structures, with a shared spin–orbit shift and, unless the value is vertical, zero-point energy. A member may never have been made. Each ion has the lowest form that any start reached. Other isomers weren't searched for, and may lie lower. The check that follows covers only the members that are marked as within it. On 16 measured thresholds of dissociative ionisation (of halomethanes, three hydrides and three carbonyls), ωB97M-V is off by a mean of 0.25 eV (2.1%), which passes the limit of 3% that was set beforehand, as do its trends."], "members": [{"member": "e⁻ + Ru(allyl)2(CO)2 → Ru(allyl)(CO)2⁺ + allyl + 2 e⁻ (X = allyl, allyl)", "ωB97M-V": 9.62, "PBE0-D3(BJ)": 9.59, "r²SCAN-D4": 9.55, "B2GP-PLYP-D3(BJ)": 9.95}, {"member": "e⁻ + RuH2(CO)2 → RuH(CO)2⁺ + H + 2 e⁻ (X = H)", "ωB97M-V": 10.24, "PBE0-D3(BJ)": 10.25, "r²SCAN-D4": 10.4, "B2GP-PLYP-D3(BJ)": 10.35, "CCSD(T)": 10.35}, {"member": "e⁻ + RuF2(CO)2 → RuF(CO)2⁺ + F + 2 e⁻ (X = F)", "note": "The triplet of RuF2(CO)2 lies too close to its singlet to be sure of its spin. The triplet of RuF(CO)2⁺ lies too close to its singlet to be sure of its spin.", "ωB97M-V": 12.27, "PBE0-D3(BJ)": 12.41, "r²SCAN-D4": 12.75, "B2GP-PLYP-D3(BJ)": 12.55, "CCSD(T)": 12.52}, {"member": "e⁻ + RuBr2(CO)2 → RuBr(CO)2⁺ + Br + 2 e⁻ (X = Br)", "ωB97M-V": 10.9, "PBE0-D3(BJ)": 11.17, "r²SCAN-D4": 11.34, "B2GP-PLYP-D3(BJ)": 11.21, "CCSD(T)": 11.1}, {"member": "e⁻ + RuI2(CO)2 → RuI(CO)2⁺ + I + 2 e⁻ (X = I)", "ωB97M-V": 10.25, "PBE0-D3(BJ)": 10.54, "r²SCAN-D4": 10.63, "B2GP-PLYP-D3(BJ)": 10.58, "CCSD(T)": 10.39}, {"member": "e⁻ + Ru(acac)2(CO)2 → Ru(acac)(CO)2⁺ + acac + 2 e⁻ (X = acac, acetylacetonato)", "ωB97M-V": 10.68, "PBE0-D3(BJ)": 10.6, "r²SCAN-D4": 10.8, "B2GP-PLYP-D3(BJ)": 10.95}, {"member": "e⁻ + Ru(Me-amd)2(CO)2 → Ru(Me-amd)(CO)2⁺ + Me-amd + 2 e⁻ (X = Me-amd, N,N'-dimethylacetamidinato)", "note": "The methods disagree on the spin of Ru(Me-amd)(CO)2⁺: the triplet is lower in PBE0-D3(BJ), by up to 0.02 eV. The relaxed Ru(Me-amd)(CO)2⁺ is taken as the singlet in every method.", "ωB97M-V": 10.11, "PBE0-D3(BJ)": 10.03, "r²SCAN-D4": 10.06, "B2GP-PLYP-D3(BJ)": 10.43}], "agreement": {"margin": 0.05, "all methods": {"on_each_member's_sign": {"agree": 7, "disagree": 0}, "on_each_pair's_order": {"agree": 19, "disagree": 1, "too_close_to_tell": 1}}, "PBE0-D3(BJ) against ωB97M-V": {"on_each_member's_sign": {"agree": 7, "disagree": 0}, "on_each_pair's_order": {"agree": 20, "disagree": 0, "too_close_to_tell": 1}, "mean_difference": 0.0743, "mean_absolute_difference_as_percent_of_the_mean_size": 1.2, "mean_absolute_difference_in_changes_between_members_as_percent_of_their_mean_size": 19.9}, "r²SCAN-D4 against ωB97M-V": {"on_each_member's_sign": {"agree": 7, "disagree": 0}, "on_each_pair's_order": {"agree": 20, "disagree": 0, "too_close_to_tell": 1}, "mean_difference": 0.209, "mean_absolute_difference_as_percent_of_the_mean_size": 2.3, "mean_absolute_difference_in_changes_between_members_as_percent_of_their_mean_size": 29.0}, "B2GP-PLYP-D3(BJ) against ωB97M-V": {"on_each_member's_sign": {"agree": 7, "disagree": 0}, "on_each_pair's_order": {"agree": 19, "disagree": 1, "too_close_to_tell": 1}, "mean_difference": 0.279, "mean_absolute_difference_as_percent_of_the_mean_size": 2.6, "mean_absolute_difference_in_changes_between_members_as_percent_of_their_mean_size": 8.2}, "CCSD(T) against ωB97M-V": {"on_each_member's_sign": {"agree": 4, "disagree": 0}, "on_each_pair's_order": {"agree": 5, "disagree": 0, "too_close_to_tell": 1}, "mean_difference": 0.175, "mean_absolute_difference_as_percent_of_the_mean_size": 1.6, "mean_absolute_difference_in_changes_between_members_as_percent_of_their_mean_size": 7.1}}}, {"quantity": "the threshold at 0 K of dissociative attachment, with the electron on what remains, in eV", "methods_and_checks": ["A threshold is the least energy that an electron has to bring for the parts at rest, with no barrier or resonance calculated, and a negative one means that the step gives out energy. Single points in PySCF, in a triple-zeta basis with diffuse functions (quadruple zeta for CCSD(T)), on ωB97X-D3(BJ) structures, with a shared spin–orbit shift and, unless the value is vertical, zero-point energy. A member may never have been made. Each ion has the lowest form that any start reached. Other isomers weren't searched for, and may lie lower. Thresholds of attachment aren't checked against measurements."], "members": [{"member": "e⁻ + Ru(allyl)2(CO)2 → Ru(allyl)(CO)2⁻ + allyl (X = allyl, allyl)", "ωB97M-V": 0.85, "PBE0-D3(BJ)": 0.62, "r²SCAN-D4": 0.39, "B2GP-PLYP-D3(BJ)": 0.5}, {"member": "e⁻ + RuH2(CO)2 → RuH(CO)2⁻ + H (X = H)", "ωB97M-V": 1.37, "PBE0-D3(BJ)": 1.14, "r²SCAN-D4": 1.11, "B2GP-PLYP-D3(BJ)": 0.73, "CCSD(T)": 1.04}, {"member": "e⁻ + RuF2(CO)2 → RuF(CO)2⁻ + F (X = F)", "note": "ωB97M-V is 0.41 eV from CCSD(T) for this value, so the main value is unsure. The triplet of RuF2(CO)2 lies too close to its singlet to be sure of its spin.", "ωB97M-V": 0.94, "PBE0-D3(BJ)": 0.74, "r²SCAN-D4": 0.93, "B2GP-PLYP-D3(BJ)": 0.18, "CCSD(T)": 0.53}, {"member": "e⁻ + RuBr2(CO)2 → RuBr(CO)2⁻ + Br (X = Br)", "ωB97M-V": -0.24, "PBE0-D3(BJ)": -0.17, "r²SCAN-D4": -0.12, "B2GP-PLYP-D3(BJ)": -0.66, "CCSD(T)": -0.51}, {"member": "e⁻ + RuI2(CO)2 → RuI(CO)2⁻ + I (X = I)", "ωB97M-V": -0.7, "PBE0-D3(BJ)": -0.53, "r²SCAN-D4": -0.53, "B2GP-PLYP-D3(BJ)": -0.91, "CCSD(T)": -0.89}, {"member": "e⁻ + Ru(acac)2(CO)2 → Ru(acac)(CO)2⁻ + acac (X = acac, acetylacetonato)", "ωB97M-V": 1.45, "PBE0-D3(BJ)": 1.21, "r²SCAN-D4": 1.29, "B2GP-PLYP-D3(BJ)": 0.85}, {"member": "e⁻ + Ru(Me-amd)2(CO)2 → Ru(Me-amd)(CO)2⁻ + Me-amd (X = Me-amd, N,N'-dimethylacetamidinato)", "ωB97M-V": 1.56, "PBE0-D3(BJ)": 1.4, "r²SCAN-D4": 1.28, "B2GP-PLYP-D3(BJ)": 1.16}], "agreement": {"margin": 0.05, "all methods": {"on_each_member's_sign": {"agree": 7, "disagree": 0}, "on_each_pair's_order": {"agree": 19, "disagree": 1, "too_close_to_tell": 1}}, "PBE0-D3(BJ) against ωB97M-V": {"on_each_member's_sign": {"agree": 7, "disagree": 0}, "on_each_pair's_order": {"agree": 21, "disagree": 0}, "mean_difference": -0.117, "mean_absolute_difference_as_percent_of_the_mean_size": 18.3, "mean_absolute_difference_in_changes_between_members_as_percent_of_their_mean_size": 17.8}, "r²SCAN-D4 against ωB97M-V": {"on_each_member's_sign": {"agree": 7, "disagree": 0}, "on_each_pair's_order": {"agree": 20, "disagree": 0, "too_close_to_tell": 1}, "mean_difference": -0.126, "mean_absolute_difference_as_percent_of_the_mean_size": 20.5, "mean_absolute_difference_in_changes_between_members_as_percent_of_their_mean_size": 27.5}, "B2GP-PLYP-D3(BJ) against ωB97M-V": {"on_each_member's_sign": {"agree": 7, "disagree": 0}, "on_each_pair's_order": {"agree": 20, "disagree": 1}, "mean_difference": -0.483, "mean_absolute_difference_as_percent_of_the_mean_size": 47.5, "mean_absolute_difference_in_changes_between_members_as_percent_of_their_mean_size": 22.8}, "CCSD(T) against ωB97M-V": {"on_each_member's_sign": {"agree": 4, "disagree": 0}, "on_each_pair's_order": {"agree": 6, "disagree": 0}, "mean_difference": -0.3, "mean_absolute_difference_as_percent_of_the_mean_size": 36.9, "mean_absolute_difference_in_changes_between_members_as_percent_of_their_mean_size": 9.7}}}]}